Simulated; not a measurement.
{"material": "amorphous SiO₂/largely crystalline HfO₂ with an oxide layer of 50% Dy and 50% Ra, at 3.6×10¹⁴ cations/cm²", "family": "thinner and thicker dipole layers between amorphous silica and largely crystalline hafnia", "design": {"dopant": "Ra", "codopant": "Dy", "share": 50, "cations": 4}, "added_cations_1e14_per_cm2": {"Dy": 1.81, "Ra": 1.81}, "method": "Learned potentials made this structure. NEP89 quenched the two films, and PET-MAD relaxed them, and then, with every mass set to 25 u, melted the middle of the stack at 5000 K, held it at 3200 K for 4.5 ps, cooled it to 1400 K in 9 ps and then to 100 K, and relaxed it. r²SCAN in our DFT code at 500 eV (PAW, Γ point, dipole correction) then relaxed it for up to 12 steps, towards 0.12 eV/Å. Atoms tagged 0 stayed where the potentials put them, and those tagged 2 moved as one body. The undoped stacks' and crystalline oxides' values were calculated beforehand in our DFT code, with the same PAW files. A threshold shift is the vacuum step of a blank, which is the same stack with a layer of HfO₂, less this stack's. The learned potential is poor for open 4f shells, so it melted Y in place of Dy, and only the DFT relaxation tells the two apart. There Dy is trivalent, with its 4f electrons held in the core, so their levels are left out of the gap. The blank's layer has as many cations as this one. What HSE06 adds to the blank is taken from a blank with eight. No cell was tested for whether bonds still join the silica to the hafnia.", "check_against_measurements": "At this dose the method failed its check. With La, Al and Y, mean shifts from the blank were 0.165 V off, where predicting no shift gives 0.166, though the three came out in the measured order. From the stack with no layer, which wasn't the check's zero, they were 0.05 V off. The measured values were interpolated or scaled from other doses, and the other elements and quantities are unchecked at this one. Measured with Dy alone, in other stacks: about −0.25 V from a 1 nm cap, of which an unknown share reached the interface (Van Elshocht et al., Journal of Vacuum Science and Technology B 27, 209, 2009). No measured shift was compared for Ra.", "limits": "There is no silicon channel, gate metal or fixed charge, and the layer was put at the interface by hand. The potentials have no explicit long-range electrostatics. PET-MAD's energies favour large dipoles more than r²SCAN's do, so it probably exaggerates differences between layers. The slab's free faces can set its gap. The melt's height is fixed by an assumed volume for each oxide, which the added thickness mostly repeats.", "note": "This is one small glass. Its step scatters from glass to glass by 0.6 to 1.2 V, depending on the layer, so only the mean of many is a prediction. A state's shares are as our DFT code divides it among the atoms, and another division would give other shares.", "caution": "Some of these results are doubtful; see the notes after them.", "zero_of_the_shifts": "The blank only adds HfO₂ to HfO₂, which should shift nothing, yet its vacuum step lies 0.21 ± 0.05 V from that of the stack with no layer, for an unknown cause. So the zero of these shifts is unsure by about that much, and those from the blank were mostly more negative than the measured ones.", "threshold_shift_of_all_cells_V": {"mean": -0.518, "standard_error": 0.079, "cells": 128, "mean_from_the_stack_with_no_layer": -0.305}, "r2SCAN": {"vacuum_step_hafnia_less_silica_eV": -1.284, "slab_gap_eV": 4.287, "highest_filled_state_shares": {"O": 0.95, "Si": 0.03, "Hf": 0.02, "Dy": 0.0, "Ra": 0.0}, "lowest_empty_state_shares": {"O": 0.4, "Si": 0.0, "Hf": 0.6, "Dy": 0.0, "Ra": 0.0}, "threshold_shift_V": -0.796, "largest_force_left_eV_per_angstrom": 0.065, "dopants": {"Dy": {"effective_coordination_number": 4.55, "oxygen_bond_angstrom": 2.179, "share_of_its_oxygens_on_Si": 0.4, "share_of_its_oxygens_on_Hf": 0.7}, "Ra": {"effective_coordination_number": 5.55, "oxygen_bond_angstrom": 2.803, "share_of_its_oxygens_on_Si": 0.42, "share_of_its_oxygens_on_Hf": 0.75}}, "Si_O_Si_bridges": 43, "oxygens_on_one_Si": 10, "O_O_bonds": 0}, "structure_from_the_learned_potentials": {"cell_angstrom": [10.5, 10.5, 28.0], "elements": "O O O O O Si O Si O O O O Si O Si O Si O Si O O O O Si O Si Si Si O Si O O O Si O Si Si O Si Si O O Si O O Si O Si O O O O O O O Si Si O O O O Si O O O O O O Si O O Si O Hf O O O O Hf Hf O O Hf O O Hf O O Hf O Hf O O O O O Hf O Hf O O O O O O O Hf O O O Hf Hf Hf O O Hf O Hf Hf O O O Hf Hf Hf O O O O O O Hf Hf Hf O O Hf O O O O O O Hf O O O O O Dy Ra Dy Ra", "tags": "000101110101011001100000000101101110000000101101110011000101111110111101122221211211221121212222121122221221211221121212221111222112111211111212111111111", "positions_angstrom": [[1.98, 3.914, 7.897], [7.871, 2.614, 8.015], [5.545, 5.747, 6.519], [4.859, 7.812, 10.226], [4.013, 0.08, 5.939], [2.591, 1.873, 11.456], [3.502, 5.373, 10.212], [2.058, 5.69, 10.886], [9.98, 6.447, 5.137], [7.774, 0.565, 11.881], [4.756, 4.007, 8.287], [3.747, 1.168, 12.349], [0.583, 4.335, 8.627], [6.795, 9.576, 9.97], [3.517, 7.754, 14.311], [0.914, 9.46, 8.877], [7.845, 2.907, 6.4], [1.754, 5.477, 12.408], [2.119, 10.408, 9.453], [8.814, 4.104, 5.879], [8.344, 1.584, 5.565], [6.611, 7.559, 8.196], [1.002, 4.284, 5.483], [5.262, 9.753, 6.555], [1.362, 9.98, 6.363], [8.335, 0.04, 6.087], [10.143, 5.045, 5.978], [0.523, 1.124, 13.312], [5.351, 8.254, 5.932], [5.986, 3.995, 12.532], [9.564, 1.949, 13.125], [2.798, 0.661, 8.191], [1.478, 2.302, 12.595], [8.178, 10.123, 10.592], [1.604, 1.034, 10.471], [9.176, 7.733, 5.776], [5.084, 4.227, 6.717], [10.095, 8.07, 7.072], [2.203, 3.553, 6.309], [0.196, 9.522, 7.428], [6.27, 3.27, 6.149], [4.989, 9.603, 8.142], [4.298, 1.789, 13.783], [9.394, 0.018, 7.342], [8.904, 0.702, 9.606], [4.355, 4.029, 9.893], [2.123, 1.965, 6.004], [3.485, 8.13, 11.032], [9.116, 8.887, 10.893], [5.631, 3.972, 10.915], [6.756, 10.362, 6.426], [8.835, 9.25, 5.158], [3.567, 7.804, 12.625], [2.239, 6.994, 15.035], [10.26, 2.956, 8.799], [2.582, 0.539, 6.591], [6.294, 7.138, 6.649], [3.109, 9.587, 10.441], [7.734, 7.048, 5.968], [6.451, 5.46, 13.007], [8.534, 2.903, 10.729], [8.276, 2.085, 12.118], [7.245, 3.009, 12.919], [2.052, 7.351, 10.655], [0.541, 10.132, 12.767], [10.331, 5.324, 7.58], [3.309, 2.888, 10.418], [0.829, 5.093, 10.008], [8.874, 2.275, 9.258], [5.553, 0.872, 14.288], [3.7, 4.014, 5.901], [5.81, 8.62, 9.16], [0.698, 1.127, 14.913], [1.801, 7.537, 21.335], [5.299, 0.854, 22.863], [0.051, 1.167, 21.036], [5.298, 3.661, 22.801], [0.442, 2.842, 16.884], [8.802, 2.287, 21.33], [7.698, 6.742, 13.903], [9.438, 6.755, 13.046], [1.799, 0.854, 22.858], [3.654, 3.9, 18.725], [3.164, 1.834, 14.906], [5.302, 8.914, 22.809], [5.302, 7.538, 21.339], [1.807, 2.984, 19.203], [0.738, 0.189, 17.667], [3.552, 10.203, 22.434], [6.192, 10.041, 16.738], [0.053, 10.205, 22.432], [3.354, 0.189, 17.512], [3.55, 1.168, 21.043], [8.801, 6.102, 22.86], [5.296, 6.1, 22.862], [7.055, 8.946, 20.858], [8.949, 6.578, 17.388], [0.051, 6.42, 21.041], [1.959, 1.466, 16.54], [5.234, 7.753, 19.158], [1.799, 6.101, 22.856], [3.55, 6.421, 21.04], [1.797, 3.661, 22.795], [7.05, 6.422, 21.047], [3.659, 2.646, 17.231], [3.544, 3.691, 20.845], [0.048, 4.95, 22.425], [6.807, 2.34, 17.153], [0.05, 8.941, 20.854], [8.591, 10.169, 18.393], [10.479, 3.72, 18.597], [3.547, 4.951, 22.427], [5.3, 2.287, 21.334], [7.125, 7.548, 17.237], [5.397, 10.317, 19.092], [7.052, 10.204, 22.439], [5.555, 4.823, 18.369], [1.8, 2.286, 21.327], [6.997, 9.005, 18.674], [1.804, 8.912, 22.804], [8.799, 3.663, 22.799], [0.046, 3.692, 20.842], [1.798, 6.996, 17.131], [5.633, 9.483, 14.918], [10.381, 9.275, 18.693], [8.894, 2.512, 19.193], [7.049, 3.695, 20.848], [7.051, 1.172, 21.049], [8.802, 8.913, 22.812], [0.374, 5.546, 17.61], [10.428, 8.032, 17.055], [7.049, 4.952, 22.431], [5.158, 1.21, 17.621], [3.677, 9.144, 18.774], [7.234, 8.651, 14.105], [8.806, 0.855, 22.86], [7.096, 3.542, 18.714], [5.26, 2.464, 19.267], [3.549, 8.037, 17.15], [8.49, 5.933, 15.523], [3.062, 5.51, 17.697], [3.559, 8.945, 20.853], [3.649, 9.333, 14.644], [8.802, 7.54, 21.34], [1.775, 8.084, 19.055], [4.76, 3.331, 13.384], [8.55, 4.875, 18.342], [4.983, 7.236, 14.916], [8.81, 7.728, 19.206], [5.135, 6.555, 17.159], [0.408, 4.595, 14.241], [0.181, 8.174, 12.007], [8.802, 0.936, 16.07]]}, "structure_after_r2SCAN": {"cell_angstrom": [10.5, 10.5, 28.0], "elements": "O O O O O Si O Si O O O O Si O Si O Si O Si O O O O Si O Si Si Si O Si O O O Si O Si Si O Si Si O O Si O O Si O Si O O O O O O O Si Si O O O O Si O O O O O O Si O O Si O Hf O O O O Hf Hf O O Hf O O Hf O O Hf O Hf O O O O O Hf O Hf O O O O O O O Hf O O O Hf Hf Hf O O Hf O Hf Hf O O O Hf Hf Hf O O O O O O Hf Hf Hf O O Hf O O O O O O Hf O O O O O Dy Ra Dy Ra", "tags": "000101110101011001100000000101101110000000101101110011000101111110111101122221211211221121212222121122221221211221121212221111222112111211111212111111111", "positions_angstrom": [[1.98, 3.914, 7.897], [7.871, 2.614, 8.015], [5.545, 5.747, 6.519], [4.852, 7.88, 10.215], [4.013, 0.08, 5.939], [2.5, 2.044, 11.386], [3.479, 5.501, 10.103], [2.049, 5.816, 10.808], [9.98, 6.447, 5.137], [7.592, 0.772, 11.802], [4.756, 4.007, 8.287], [3.691, 1.442, 12.295], [0.583, 4.335, 8.627], [6.828, 9.59, 9.951], [3.446, 8.202, 14.191], [0.914, 9.46, 8.877], [7.845, 2.907, 6.4], [1.81, 5.67, 12.344], [2.079, 10.472, 9.448], [8.814, 4.104, 5.879], [8.344, 1.584, 5.565], [6.611, 7.559, 8.196], [1.002, 4.284, 5.483], [5.262, 9.753, 6.555], [1.362, 9.98, 6.363], [8.335, 0.04, 6.087], [10.143, 5.045, 5.978], [0.442, 1.4, 13.266], [5.351, 8.254, 5.932], [5.96, 4.276, 12.445], [9.442, 2.112, 13.054], [2.798, 0.661, 8.191], [1.367, 2.529, 12.468], [8.134, 10.244, 10.635], [1.553, 1.125, 10.425], [9.176, 7.733, 5.776], [5.084, 4.227, 6.717], [10.095, 8.07, 7.072], [2.203, 3.553, 6.309], [0.196, 9.522, 7.428], [6.27, 3.27, 6.149], [4.989, 9.603, 8.142], [4.253, 2.14, 13.681], [9.394, 0.018, 7.342], [8.916, 0.761, 9.632], [4.315, 4.137, 9.854], [2.123, 1.965, 6.004], [3.455, 8.237, 10.948], [9.1, 9.069, 11.061], [5.606, 4.138, 10.843], [6.756, 10.362, 6.426], [8.835, 9.25, 5.158], [3.462, 8.029, 12.544], [2.098, 7.565, 14.896], [10.26, 2.956, 8.799], [2.582, 0.539, 6.591], [6.294, 7.138, 6.649], [3.108, 9.712, 10.423], [7.734, 7.048, 5.968], [6.454, 5.756, 12.844], [8.459, 3.037, 10.656], [8.159, 2.267, 12.058], [7.19, 3.266, 12.849], [2.038, 7.468, 10.525], [0.546, 10.38, 12.813], [10.331, 5.324, 7.58], [3.225, 3.033, 10.339], [0.83, 5.125, 9.988], [8.862, 2.322, 9.257], [5.554, 1.276, 14.156], [3.7, 4.014, 5.901], [5.831, 8.641, 9.153], [0.613, 1.565, 14.858], [1.649, 8.302, 21.136], [5.146, 1.619, 22.664], [-0.102, 1.933, 20.837], [5.145, 4.426, 22.602], [0.287, 3.488, 16.692], [8.65, 3.052, 21.131], [7.65, 7.132, 13.696], [9.47, 7.048, 13.022], [1.646, 1.62, 22.659], [3.504, 4.579, 18.535], [3.145, 2.22, 14.821], [5.15, 9.679, 22.61], [5.15, 8.303, 21.14], [1.648, 3.67, 19.014], [0.701, 0.865, 17.64], [3.4, 10.968, 22.235], [6.127, 10.715, 16.585], [-0.1, 10.97, 22.233], [3.26, 0.843, 17.295], [3.398, 1.934, 20.844], [8.649, 6.867, 22.661], [5.144, 6.866, 22.663], [6.903, 9.711, 20.658], [8.795, 7.263, 17.195], [-0.102, 7.186, 20.841], [1.837, 2.075, 16.416], [5.096, 8.479, 18.974], [1.647, 6.866, 22.657], [3.398, 7.186, 20.841], [1.645, 4.426, 22.596], [6.898, 7.187, 20.848], [3.492, 3.344, 17.032], [3.392, 4.456, 20.646], [-0.104, 5.715, 22.226], [6.619, 3.095, 16.929], [-0.102, 9.706, 20.655], [8.476, 10.872, 18.214], [10.325, 4.406, 18.384], [3.394, 5.716, 22.227], [5.147, 3.052, 21.134], [6.976, 8.259, 17.031], [5.251, 11.034, 18.884], [6.9, 10.969, 22.239], [5.393, 5.511, 18.26], [1.647, 3.051, 21.128], [6.862, 9.746, 18.454], [1.652, 9.677, 22.605], [8.647, 4.428, 22.6], [-0.107, 4.457, 20.643], [1.648, 7.668, 16.957], [5.621, 9.904, 14.809], [10.236, 9.95, 18.514], [8.737, 3.221, 18.987], [6.896, 4.46, 20.648], [6.899, 1.937, 20.85], [8.65, 9.678, 22.613], [0.215, 6.209, 17.372], [10.289, 8.712, 16.867], [6.897, 5.717, 22.232], [5.022, 1.906, 17.388], [3.532, 9.834, 18.575], [7.139, 9.026, 13.912], [8.653, 1.62, 22.661], [6.945, 4.242, 18.518], [5.11, 3.147, 19.059], [3.413, 8.713, 16.956], [8.27, 6.472, 15.424], [2.91, 6.208, 17.574], [3.407, 9.71, 20.654], [3.666, 9.791, 14.385], [8.65, 8.306, 21.141], [1.639, 8.757, 18.882], [4.706, 3.683, 13.292], [8.401, 5.583, 18.182], [4.873, 7.661, 14.832], [8.651, 8.426, 19.012], [5.007, 7.215, 17.054], [0.384, 4.989, 14.233], [0.286, 8.409, 12.038], [8.602, 1.69, 15.917]]}, "notes_on_the_results": {"known_limit": "Where our DFT code holds a lanthanide's 4f shell in the core, it uses pslibrary's PAW files with an added f projector. That projector was set by agreement with VASP, so a repeat in VASP isn't wholly independent. "}, "run_times": ["melt and quench of 2 cells with the learned potential PET-MAD, 64 runs (153 atoms): 2,595 to 5,361 s each on 4 vCPUs (AMD EPYC, Intel Xeon).", "r²SCAN relaxation in our DFT code, 128 runs (153 atoms): 208 to 2,687 s each on 16 vCPUs (AMD EPYC, Intel Xeon).", "HSE06 single point in our DFT code, 4 runs (153 atoms): 413 to 945 s each on 16 vCPUs (AMD EPYC, Intel Xeon)."]}